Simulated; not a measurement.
{"formula": "SrEuH2Br2", "space_group": "P4mm", "property": "effective masses", "method": {"name": "r²SCAN without spin–orbit coupling or phonons, as the bare bands' conductivity masses, averaged over each edge's carriers at 300 K", "program": "The DFT code and BoltzTraP2 26.3.1", "known_error": "We have no test on magnets or on bands as narrow as its holes', whose masses depend strongly on the functional, and whose real carriers often hop as small polarons."}, "notes": ["A carrier's mass is the harmonic mean over directions.", "The distance to the next band is the least at one k-point, among the states within 0.1 eV of the edge.", "A density-of-states mass is that of one band with both spins which would hold as many carriers.", "Spin–orbit coupling on its heavy atoms can change the masses markedly.", "The moments are held in their order, which a real crystal may have lost at 300 K. Another order, even of nearly the same energy, can halve or double a heavy mass.", "Values are capped at 50 mₑ. A heavier mass is only rough, and the interpolation's noise can make it far too light.", "r²SCAN puts europium's filled 4f states too high, so the holes here may be theirs where a real crystal's aren't.", "The remaining notes are on the crystal's structure and ground state.", "r²SCAN can make the volume of a compound of divalent Eu 5% too small.", "r²SCAN puts europium's filled 4f states too high, so the real gap may be much wider than r²SCAN's.", "r²SCAN can choose the wrong magnetic order, or give one to a crystal that really has none."], "caution": "Some of these results are doubtful; see the notes after them.", "values": {"electron_mass_mₑ": 0.59, "electron_masses_by_direction_mₑ": {"in the ab plane": 0.48, "along c": 1.1}, "electron_density_of_states_mass_mₑ": 0.39, "effective_density_of_conduction_states_at_300_K_per_cm3": 6.1e+18, "conduction_bottom_at": "Z", "distance_to_the_next_conduction_band_of_its_spin_eV": 0.76, "distance_to_the_conduction_bottom_of_the_other_spin_eV": 0.2, "hole_mass_mₑ": "over 50", "hole_masses_by_direction_mₑ": {"in the ab plane": "over 50", "along c": "over 50"}, "hole_density_of_states_mass_mₑ": 31, "effective_density_of_valence_states_at_300_K_per_cm3": 4.4e+21, "valence_top_at": "X", "distance_to_the_next_valence_band_of_its_spin_eV": 0.0, "distance_to_the_valence_top_of_the_other_spin_eV": "over 3"}, "structure": {"cell": {"a": 4.18, "c": 7.31}, "sites": [["Sr", "1a", 0, 0, 0], ["Eu", "1b", 0.5, 0.5, 0.3721], ["H", "2c", 0.5, 0, 0.1894], ["Br", "1a", 0, 0, 0.5305], ["Br", "1b", 0.5, 0.5, 0.8368]], "relaxed_in": "r²SCAN", "starting_structure": "a calculated one from the Open Quantum Materials Database"}, "ground_state": {"method": "r²SCAN", "program": "dft", "energy_above_hull_meV_per_atom": 2, "magnetic_order": "ferromagnetic", "kind_of_order_is_decided_in_this_method": false}, "notes_on_the_results": {"notes": ["Holes, whose edge lies at X: 82 mₑ in the ab plane and 120 along c, with a harmonic mean of 93. Their density-of-states mass, that of one band with both spins which would hold as many carriers as all their valleys do, is 31.4 mₑ. At the edge's own wavevector, the next band of its spin lies 0.05 eV lower. Among the states within 0.1 eV of the edge, that vertical distance falls to zero. The other spin's edge lies about 3.01 eV lower.", "The gap of these bands, 0.96 eV, is well under HSE06's, 2.79, so their edges may be other states than the real ones, or have other shapes.", "The remaining notes are on the crystal's structure and ground state.", "The magnetic order is undecided, since the lowest states are too close to rank with confidence.", "The gap depends on the order: in r²SCAN and on the same k-points, another state, with opposed spins and no net moment, has a gap that is 0.08 eV wider."]}, "run_times": {"this_property": ["r²SCAN single point with band energies, 3 runs (6 atoms, 400 k-points, spin-polarised): from 17 s (bands at 15 k-points) to 52 s (bands at 50 k-points) on 4 vCPUs (Intel Xeon), summing to 93 s.", "r²SCAN single point with band energies, 3 runs (6 atoms, 400 k-points, spin-polarised): from 19 s (bands at 129 k-points) to 27 s (bands at 320 k-points) on 16 vCPUs (Intel Xeon), summing to 69 s.", "BoltzTraP2, band interpolation and Boltzmann transport (6 atoms, 9 bands, 255 irreducible k-points): 14 s on 4 vCPUs (AMD EPYC).", "Together these used 26 vCPU-minutes."]}}